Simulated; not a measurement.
{"formula": "LaTiO3", "space_group": "R-3c", "property": "band gap", "method": {"name": "HSE06, without phonons or spin–orbit coupling", "program": "dft", "known_error": "In our tests on seven magnetic oxides of Ti or V, HSE06's gap was 0.9 to 2.2 eV wider than the measured one."}, "notes": ["HSE06's band edges were sought on its k-mesh, at points where the ground state's bands lie at or near their edges, and where its own levels pointed to a narrower gap. So a place that symmetry doesn't fix is usually taken from those bands, and is only rough.", "HSE06 can hold up moments and open a false gap in a compound that is really a metal, as many with one d electron or a mixed valence are.", "Coordinates of k are in the reciprocal axes of the conventional cell.", "The remaining notes are on the crystal's structure and ground state.", "r²SCAN+U can choose the wrong magnetic order, or give one to a crystal that really has none.", "A U can give moments to a compound with one d electron that really has none, as it does the metal SrVO₃, and VO₂, whose ions really pair.", "With a U, an order of the d orbitals can distort a crystal far more than it really does."], "caution": "The crystal's structure or ground state is in some doubt; see the notes after the results.", "values": {"band_gap_eV": 1.91, "gap_type": "indirect", "valence_top_at": "near k = (0.07, 0.07, 1.5)", "conduction_bottom_at": "Γ", "least_direct_gap_eV": 2.43, "least_direct_gap_at": "Γ", "sizes_of_the_largest_moments_within_atomic_spheres_μB": {"Ti": 0.65}}, "measured": ["Measured on LaTiO3 (phase not stated): band gap 0.2 eV (antiferromagnetic insulating state, below 125 K).", "Measured on LaTiO3 (Pnma): band gap 0.2 eV (300 K, optical conductivity).", "Measured on LaTiO3 (orthorhombic perovskite, Pnma): band gap 0.2 eV (Mott gap).", "Measured on LaTiO3 (orthorhombic perovskite, Pbnm, Pnma): band gap 0.2 eV.", "Measured on LaTiO3 (Pnma): band gap 0.1 eV (300 K, optical conductivity).", "Measured on LaTiO3 (orthorhombic, Pnma): ordered moment 0.46 μB (for Ti).", "Measured on LaTiO3 (orthorhombic distorted perovskite, Pnma): ordered moment 0.45 μB (for Ti).", "Measured on LaTiO3 (orthorhombically distorted perovskite, Pnma): ordered moment 0.46 μB (for Ti, neutron scattering)."], "structure": {"cell": {"a": 5.744, "c": 13.131}, "sites": [["La", "6a", 0, 0, 0.25], ["Ti", "6b", 0, 0, 0], ["O", "18e", 0.4198, 0, 0.25]], "relaxed_in": "r²SCAN+U (U = 1.4 eV on Ti)", "starting_structure": "a calculated one from the Open Quantum Materials Database"}, "ground_state": {"method": "r²SCAN+U", "program": "dft", "energy_above_hull_meV_per_atom": 11, "band_gap_eV": 1.09, "magnetic_order": "antiferromagnetic"}, "notes_on_the_results": {"notes": ["The remaining notes are on the crystal's structure and ground state.", "The crystal's relaxation began in space group Imma with 10 atoms in the primitive cell, and didn't keep that symmetry, though it ended within 0.03 Å of some that it had lacked.", "The crystal lies 11 meV per atom above another structure of this formula, a measured one (COD 1532652) in space group Pnma.", "Against the structure on which the magnetic orders were first compared, the lowest one's relaxation strains the crystal by up to 3.9% and shifts atoms by up to 0.34 Å."]}, "run_times": {"this_property": ["HSE06 single point with band energies (10 atoms, 60 k-points, bands at 7 k-points, spin-polarised): 38 s on 16 vCPUs (AMD EPYC)."]}}